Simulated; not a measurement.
{"formula": "HfZr2Ni3PdAs4", "space_group": "Pm", "property": "relaxed structure and formation energy", "method": {"name": "r²SCAN", "program": "dft", "known_error": "On compounds other than oxides and halides in our tests, it missed measured formation enthalpies by 0.06 eV per atom and volumes by 1.6% on average. Its competing phases and elements may have used any of our builds. Put on one zero, their energies agreed within 0.13 meV per atom in nine of ten, but about one magnetic run in fifty ended in another state."}, "notes": ["A learned potential took the relaxation's first steps, and DFT finished it. No distortion of lower symmetry was looked for, except any that an order of spins or orbitals brings, so the crystal may be unstable against one.", "The values with spin–orbit coupling rest on a further run, with no atom moved. All the others leave it out.", "The hull is built from a list of measured and predicted phases of these elements, in the same method. Most of those were relaxed by a learned potential and then loosely by DFT, which in a few left the potential's cell as it was.", "In our tests the cohesive energies of 22 transition metals missed by 0.4 eV per atom on average, and a compound carries its elements' errors in proportion.", "The states at the Fermi level are averaged over about 0.1 eV.", "A label such as Zr1 counts that element's sites, in the structure's order.", "The formation energy is relative to hcp Hf, ω-Zr (lower in r²SCAN than its usual form), ferromagnetic fcc Ni, fcc Pd (ferromagnetic in r²SCAN, unlike the real metal; the moments lower that metal by about 10 meV per Pd atom) and black As (not its usual form).", "Our list of phases has no other structure of this formula, so none was compared."], "values": {"formation_energy_eV_per_atom": -0.834, "energy_above_hull_meV_per_atom": 50, "cohesive_energy_eV_per_atom": 5.13, "band_gap_eV": 0.0, "states_at_fermi_level_per_eV_per_atom": 0.13, "unenhanced_sommerfeld_coefficient_mJ_per_K2_per_mol_of_atoms": 0.31, "density_g_per_cm3": 8.57, "volume_Å3_per_atom": 16.61, "magnetic_order": "none", "formation_energy_with_spin_orbit_eV_per_atom": -0.833, "band_gap_with_spin_orbit_eV": 0.0, "states_at_fermi_level_with_spin_orbit_per_eV_per_atom": 0.14, "dimensions_of_bonding": 3, "is_polar": true, "nearest_neighbours_Å": {"Ni–As": 2.35, "Pd–As": 2.52, "Zr–As": 2.62, "Hf–As": 2.77}, "neighbours": {"Hf": "5 As (1 at 2.77, 2 at 2.79 and 2 at 2.82 Å), 2 Pd at 2.83 Å, 4 Ni (1 at 2.84, 2 at 2.98 and 1 at 3.04 Å) and 2 Zr at 3.36 Å [1 more As at 3.74 Å]", "Zr1": "5 As (4 at 2.74 and 1 at 2.76 Å), 1 Pd at 2.90 Å, 5 Ni (2 at 2.93 and 3 at 3.01 Å), 2 Hf at 3.36 Å and 2 Zr at 3.37 and 3.39 Å", "Zr2": "5 As (1 at 2.62, 2 at 2.67 and 2 at 2.76 Å), 5 Ni (1 at 2.92, 2 at 2.94 and 2 at 2.98 Å), 1 Pd at 3.20 Å and 2 Zr at 3.37 and 3.39 Å [1 more As at 3.60 Å]", "Ni1": "4 As (2 at 2.35, 1 at 2.45 and 1 at 2.46 Å), 2 Ni at 2.83 Å, 4 Zr (2 at 2.94 and 2 at 3.01 Å) and 1 Hf at 3.04 Å [NiAs₄ tetrahedron, angles 96 to 117°]", "Ni2": "4 As (1 at 2.50, 2 at 2.51 and 1 at 2.57 Å), 2 Pd at 2.74 Å, 1 Hf at 2.84 Å and 4 Zr (2 at 2.93 and 2 at 2.98 Å) [NiAs₄ tetrahedron, angles 96 to 116°]", "Ni3": "4 As (1 at 2.37, 2 at 2.38 and 1 at 2.45 Å), 2 Ni at 2.83 Å, 2 Zr at 2.92 and 3.01 Å and 2 Hf at 2.98 Å", "Pd": "4 As (1 at 2.52, 2 at 2.53 and 1 at 2.61 Å), 2 Ni at 2.74 Å, 2 Hf at 2.83 Å and 2 Zr at 2.90 and 3.20 Å [PdAs₄ tetrahedron, angles 98 to 115°]", "As1": "2 Ni at 2.45 and 2.57 Å, 2 Pd at 2.53 Å and 4 Zr (2 at 2.67 and 2 at 2.74 Å)", "As2": "4 Ni (2 at 2.38, 1 at 2.46 and 1 at 2.50 Å), 4 Zr (2 at 2.74 and 2 at 2.76 Å) and 1 Hf at 2.77 Å", "As3": "3 Ni (2 at 2.35 and 1 at 2.45 Å), 1 Pd at 2.52 Å, 1 Zr at 2.76 Å and 2 Hf at 2.79 Å", "As4": "3 Ni (1 at 2.37 and 2 at 2.51 Å), 1 Pd at 2.61 Å, 1 Zr at 2.62 Å and 2 Hf at 2.82 Å"}, "shortest_distances_of_other_pairs_Å": {"Hf–Hf": 3.83, "Pd–Pd": 3.83}, "lowest_mixture_of_other_formulas": [{"formula": "Zr2Ni3As3", "space_group": "Pnma", "share_of_atoms": 0.623, "formation_energy_eV_per_atom": -0.861, "structure_is_from": "OQMD"}, {"formula": "Hf3Pd4As4", "space_group": "Pm", "share_of_atoms": 0.143, "formation_energy_eV_per_atom": -0.847, "structure_is_from": "OQMD"}, {"formula": "Hf3Ni3As4", "space_group": "I-43d", "share_of_atoms": 0.13, "formation_energy_eV_per_atom": -0.851, "structure_is_from": "Alexandria"}, {"formula": "ZrAs", "space_group": "P6_3/mmc", "share_of_atoms": 0.052, "formation_energy_eV_per_atom": -1.332, "structure_is_from": "the Materials Project"}, {"formula": "HfPd3", "space_group": "P6_3/mmc", "share_of_atoms": 0.052, "formation_energy_eV_per_atom": -0.881, "structure_is_from": "the Materials Project"}], "energy_above_that_mixture_meV_per_atom": 50}, "structure": {"cell": {"a": 6.451, "b": 3.827, "c": 7.4, "beta": 90.73}, "sites": [["Hf", "1a", 0, 0, 0], ["Zr", "1b", 0.0566, 0.5, 0.3698], ["Zr", "1b", 0.5568, 0.5, 0.5058], ["Ni", "1a", 0.3845, 0, 0.2417], ["Ni", "1a", 0.8846, 0, 0.6278], ["Ni", "1b", 0.679, 0.5, 0.1274], ["Pd", "1b", 0.1546, 0.5, 0.7535], ["As", "1a", 0.2742, 0, 0.5577], ["As", "1a", 0.7599, 0, 0.3068], ["As", "1b", 0.305, 0.5, 0.069], ["As", "1b", 0.7568, 0.5, 0.8159]], "relaxed_in": "r²SCAN", "before_relaxation": {"source": "a calculated one from the Open Quantum Materials Database", "space_group": "Pm", "cell": {"a": 6.468, "b": 3.85, "c": 7.474, "beta": 90.6}, "sites": [["Hf", "1a", 0, 0, 0], ["Zr", "1b", 0.0581, 0.5, 0.3691], ["Zr", "1b", 0.5576, 0.5, 0.5044], ["Ni", "1a", 0.3844, 0, 0.2413], ["Ni", "1a", 0.8847, 0, 0.6282], ["Ni", "1b", 0.6796, 0.5, 0.1263], ["Pd", "1b", 0.1561, 0.5, 0.7541], ["As", "1a", 0.2744, 0, 0.5583], ["As", "1a", 0.7614, 0, 0.3069], ["As", "1b", 0.3049, 0.5, 0.0681], ["As", "1b", 0.7551, 0.5, 0.8154]]}}, "notes_on_the_results": {"notes": ["Through its 5 As, Hf shares edges with 2 Hf, 2 Zr, 4 Ni and 2 Pd, and corners with 4 Zr and 8 Ni. Through its 5 As, Zr1 shares edges with 2 Hf, 4 Zr, 5 Ni and 1 Pd, and corners with 4 Zr (Zr–As–Zr 137 to 141°), 5 Ni and 3 Pd. Through its 5 As, Zr2 shares edges with 4 Zr, 5 Ni and 1 Pd, and corners with 4 Hf, 4 Zr (Zr–As–Zr 137 to 141°), 5 Ni and 3 Pd. Through its 4 As, Ni1 shares edges with 1 Hf, 4 Zr and 2 Ni, and corners with 3 Hf, 2 Zr, 4 Ni (Ni–As–Ni 109 to 119°) and 4 Pd. Through its 4 As, Ni2 shares edges with 1 Hf, 4 Zr and 2 Pd, and corners with 3 Hf, 2 Zr and 8 Ni (Ni–As–Ni 99 to 128°). Through its 4 As, Ni3 shares edges with 2 Hf, 2 Zr and 2 Ni, and corners with 2 Hf, 6 Zr, 6 Ni (Ni–As–Ni 107 to 128°) and 2 Pd. Through its 4 As, Pd shares edges with 2 Hf, 2 Zr and 2 Ni, and corners with 6 Zr, 6 Ni and 2 Pd (Pd–As–Pd 98°).", "No lower state came from starting with parallel spins.", "It has no gap, as the valence and conduction bands overlap, by at least 0.44 eV.", "With spin–orbit coupling it has no gap, as the valence and conduction bands overlap by at least 0.42 eV. Without it there is none, as they overlap by at least 0.44 eV. The two overlaps come from different k-points, so a change in them needn't all be the coupling's."]}, "run_times": {"relaxation_and_ground_state": ["The learned potential PET-OMat, first guess at the structure, which DFT may not use (11 atoms): 8 s on 4 vCPUs (AMD EPYC).", "r²SCAN single point, 2 runs (11 atoms): 37 s (192 k-points, light settings) and 49 s (54 k-points, spin-polarised) on 4 vCPUs (Intel Xeon).", "r²SCAN single point, 3 runs (11 atoms): from 20 s (480 k-points) to 33 s (192 k-points, spin-polarised, light settings) on 16 vCPUs, summing to 75 s.", "r²SCAN relaxation (11 atoms, 210 k-points, 6 steps): 53 s on 16 vCPUs (Intel Xeon).", "r²SCAN single point with band energies, 3 runs (11 atoms, 240 k-points): from 23 s (bands at 30 k-points) to 2.0 min (bands at 1,108 k-points) on 16 vCPUs (Intel Xeon), summing to 3.8 min.", "r²SCAN single point with band energies (11 atoms, 240 k-points, bands at 10 k-points): 2.4 min on 4 vCPUs (Intel Xeon).", "r²SCAN single point with density of states (11 atoms, 96 k-points, 768-point k-mesh for the density of states): 23 s on 16 vCPUs (Intel Xeon).", "r²SCAN+SOC single point with density of states (11 atoms, 96 k-points, 768-point k-mesh for the density of states): 2.5 min on 16 vCPUs (Intel Xeon).", "r²SCAN+SOC single point with band energies (11 atoms, 96 k-points, bands at 15 k-points): 52 s on 16 vCPUs (Intel Xeon).", "Together these used 2.9 vCPU-hours."]}}